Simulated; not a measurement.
{"formula": "MnCr2HfS6", "space_group": "R3", "property": "relaxed structure and formation energy", "method": {"name": "r²SCAN", "program": "dft", "known_error": "On compounds other than oxides and halides in our tests, it missed measured formation enthalpies by 0.06 eV per atom and volumes by 1.6% on average. Its competing phases and elements may have used any of our builds. Put on one zero, their energies agreed within 0.13 meV per atom in nine of ten, but about one magnetic run in fifty ended in another state."}, "notes": ["A learned potential took the relaxation's first steps, and DFT finished it. No distortion of lower symmetry was looked for, except any that an order of spins or orbitals brings, so the crystal may be unstable against one.", "The values with spin–orbit coupling rest on a further run, with no atom moved and the spins started along c. All the others leave it out.", "The hull is built from a list of measured and predicted phases of these elements, in the same method. Most of those were relaxed by a learned potential and then loosely by DFT, which in a few left the potential's cell as it was.", "In our tests the cohesive energies of 22 transition metals missed by 0.4 eV per atom on average, and a compound carries its elements' errors in proportion.", "A label such as Cr1 counts that element's sites, in the structure's order.", "Our list of phases has no other structure of this formula, so none was compared.", "r²SCAN can choose the wrong magnetic order, or give one to a crystal that really has none."], "caution": "Some of these results are doubtful; see the notes after them.", "values": {"formation_energy_eV_per_atom": -1.216, "energy_above_hull_meV_per_atom": 101, "cohesive_energy_eV_per_atom": 4.65, "band_gap_eV": 0.57, "gap_is_direct": false, "least_direct_gap_eV": 1.16, "density_g_per_cm3": 4.73, "volume_Å3_per_atom": 18.58, "magnetic_order": "ferrimagnetic", "kind_of_order_is_decided_in_this_method": true, "net_moment_μB_per_formula_unit": 1.0, "formation_energy_with_spin_orbit_eV_per_atom": -1.215, "band_gap_with_spin_orbit_eV": 0.57, "dimensions_of_bonding": 3, "is_polar": true, "nearest_neighbours_Å": {"Cr–S": 2.41, "Mn–S": 2.48, "Hf–S": 2.5}, "neighbours": {"Mn": "6 S (3 at 2.48 and 3 at 2.56 Å) [MnS₆ octahedron, angles 81 to 102°]", "Cr1": "6 S (3 at 2.41 and 3 at 2.47 Å) [CrS₆ octahedron, angles 85 to 94°]", "Cr2": "6 S (3 at 2.41 and 3 at 2.47 Å) [CrS₆ octahedron, angles 86 to 95°]", "Hf": "6 S (3 at 2.50 and 3 at 2.54 Å) [HfS₆ octahedron, angles 83 to 100°]", "S1": "2 Cr at 2.41 and 2.47 Å, 1 Mn at 2.48 Å and 1 Hf at 2.54 Å", "S2": "2 Cr at 2.41 and 2.47 Å, 1 Hf at 2.50 Å and 1 Mn at 2.56 Å"}, "shortest_distances_of_other_pairs_Å": {"Cr–Hf": 3.18, "Mn–Cr": 3.23}, "lowest_mixture_of_other_formulas": [{"formula": "MnCr2S4", "space_group": "Fd-3m", "share_of_atoms": 0.7, "formation_energy_eV_per_atom": -1.108, "structure_is_from": "the Materials Project"}, {"formula": "HfS2", "space_group": "P-3m1", "share_of_atoms": 0.3, "formation_energy_eV_per_atom": -1.804, "structure_is_from": "the Materials Project"}], "energy_above_that_mixture_meV_per_atom": 101}, "structure": {"cell": {"a": 6.177, "c": 16.871}, "sites": [["Mn", "3a", 0, 0, 0], ["Cr", "3a", 0, 0, 0.1916], ["Cr", "3a", 0, 0, 0.6919], ["Hf", "3a", 0, 0, 0.5035], ["S", "9b", 0.0302, 0.6866, 0.2678], ["S", "9b", 0.0301, 0.3469, 0.7668]], "relaxed_in": "r²SCAN", "before_relaxation": {"source": "a calculated one from the Alexandria database", "space_group": "R3", "cell": {"a": 6.119, "c": 16.856}, "sites": [["Mn", "3a", 0, 0, 0], ["Cr", "3a", 0, 0, 0.186], ["Cr", "3a", 0, 0, 0.6862], ["Hf", "3a", 0, 0, 0.5023], ["S", "9b", 0.0218, 0.6834, 0.2639], ["S", "9b", 0.0288, 0.3448, 0.7618]]}}, "notes_on_the_results": {"notes": ["Through its 6 S, Mn shares a face with 1 Cr, edges with 3 Cr, and corners with 3 Cr and 6 Hf. Through its 6 S, Cr1 shares a face with 1 Mn, edges with 3 Hf, and corners with 3 Mn and 6 Cr (Cr–S–Cr 137°). Through its 6 S, Cr2 shares a face with 1 Hf, edges with 3 Mn, and corners with 6 Cr (Cr–S–Cr 137°) and 3 Hf. Through its 6 S, Hf shares a face with 1 Cr, edges with 3 Cr, and corners with 6 Mn and 3 Cr.", "The formation energy is relative to antiferromagnetic δ-Mn (lower in r²SCAN than its usual form), antiferromagnetic bcc Cr, hcp Hf and orthorhombic S₈.", "The band gap runs from the top of the valence bands at a point near k = (0.31, 0, 0.64) in the minority spin to the bottom of the conduction bands at the zone-boundary point k = (0, 0.5, 1) in the other. The least direct gap within one spin lies at the zone-boundary point k = (0, 0.5, 1). Here k is in the reciprocal axes of the conventional cell.", "Without a U, the gap in r²SCAN of a compound with moments on an open d shell can be several times too narrow."]}, "run_times": {"relaxation_and_ground_state": ["The learned potential PET-OMat, first guess at the structure, which DFT may not use (10 atoms): 9 s on 4 vCPUs (AMD EPYC).", "r²SCAN single point, 8 runs (10 atoms, spin-polarised): from 15 s (100 k-points, light settings) to 34 s (6×6×6 k-mesh) on 4 vCPUs (AMD EPYC), summing to 2.7 min.", "r²SCAN single point, 12 runs (20 atoms, spin-polarised, light settings): from 8 s (50 k-points) to 24 s (64 k-points) on 16 vCPUs (AMD EPYC), summing to 3.5 min.", "r²SCAN relaxation, 2 runs (10 atoms, 100 k-points, spin-polarised, 6 steps): 14 s each on 16 vCPUs (AMD EPYC).", "r²SCAN single point with band energies, 3 runs (10 atoms, 6×6×6 k-mesh, spin-polarised): from 8 s (bands at 15 k-points) to 22 s (bands at 146 k-points) on 16 vCPUs (AMD EPYC), summing to 44 s.", "r²SCAN single point with band energies (10 atoms, 4×4×4 k-mesh, bands at 16 k-points, spin-polarised): 19 s on 4 vCPUs (AMD EPYC).", "r²SCAN+SOC single point with band energies (10 atoms, 4×4×4 k-mesh, bands at 16 k-points): 17 s on 16 vCPUs (AMD EPYC).", "Together these used 92 vCPU-minutes."]}}